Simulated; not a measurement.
{"formula": "Bi4V2O11", "space_group": "P2/c", "property": "orbital make-up of the electronic states", "method": {"name": "r²SCAN, with Löwdin's projections of the states", "program": "our DFT code", "known_error": "In our tests on 61 crystals, our DFT code and VASP agreed within 0.05 eV on a centre and 1 point on a share nine times in ten, but another choice of orbitals often changes a share by 10 to 60% of itself, and typically moves a centre by 0.1 eV, or by 0.3 for an early metal's d and 0.7 for a metal's p."}, "notes": ["Our DFT code projects the states on free atoms' orbitals, made orthogonal by Löwdin's method, and our own script averages over energy, so counts and shares are approximate.", "A shell's centre is the mean energy of the middle 80% of its filled states, over all its element's atoms, and its marks are the means around their 10% and 90% points. Its count includes its share of the bonds, so a formally empty shell has one too.", "What a shell has below the lowest energy that is counted, as in the 2s bands of N, O and F, is left out, so its count can be short.", "Energies are from the valence-band top, and states are counted down to −12 eV, or −17 for Bi 6s. A shell may have gaps between its marks, so its centre is a mean and needn't be a level. Weight in a distant band can pull a mark far out, and the centre too.", "The shares of the highest filled and the lowest empty state are means over any states that are degenerate with them. Those within 0.3 eV can differ, since a flatter band nearby can outweigh that state.", "The rest of the states lies in shells that aren't named, such as most elements' outer s, or in no orbital, as between the atoms. Most metals' empty p shells aren't projected on, so their neighbours' counts and shares take in part of that weight.", "These states are calculated without spin–orbit coupling, which would split Bi 6p.", "The remaining notes are on the crystal's structure and ground state.", "With spin–orbit coupling a gap in r²SCAN is usually too narrow, so it needn't be nearer the real one than the gap without."], "caution": "The crystal's structure or ground state is in some doubt; see the notes after the results.", "values": {"filled_shells": {"Bi 6s": {"electrons_per_atom": 1.8, "centre_eV": -8.14, "lower_mark_eV": -9.9, "upper_mark_eV": -0.8}, "Bi 6p": {"electrons_per_atom": 1.3, "centre_eV": -3.74, "lower_mark_eV": -5.0, "upper_mark_eV": -1.5}, "V 3d": {"electrons_per_atom": 2.9, "centre_eV": -3.69, "lower_mark_eV": -4.9, "upper_mark_eV": -1.8}, "O 2p": {"electrons_per_atom": 4.9, "centre_eV": -2.69, "lower_mark_eV": -5.0, "upper_mark_eV": -0.8}}, "shares_within_0.3_eV_of_the_valence_band_top_percent": {"O 2p": 78, "Bi 6s": 16, "Bi 6p": 3, "V 3d": 1, "the rest": 2}, "shares_within_0.3_eV_of_the_conduction_band_bottom_percent": {"V 3d": 65, "O 2p": 17, "Bi 6p": 13, "the rest": 4}, "shares_of_the_highest_filled_state_percent": {"O 2p": 77, "Bi 6s": 17, "Bi 6p": 3, "V 3d": 1, "the rest": 2}, "shares_of_the_lowest_empty_state_percent": {"V 3d": 63, "Bi 6p": 20, "O 2p": 11, "the rest": 6}}, "structure": {"cell": {"a": 5.587, "b": 5.639, "c": 15.587, "beta": 92.8}, "sites": [["Bi", "4g", 0.2301, 0.303, 0.17], ["Bi", "4g", 0.2784, 0.2102, 0.8302], ["V", "4g", 0.2302, 0.2276, 0.4897], ["O", "2a", 0, 0, 0], ["O", "2e", 0, 0.0452, 0.25], ["O", "2e", 0, 0.5387, 0.25], ["O", "2f", 0.5, 0.0108, 0.25], ["O", "2f", 0.5, 0.522, 0.25], ["O", "4g", 0.108, 0.4418, 0.4273], ["O", "4g", 0.348, 0.3348, 0.5857], ["O", "4g", 0.4392, 0.1183, 0.4269]], "relaxed_in": "r²SCAN", "starting_structure": "a calculated one from the Alexandria database"}, "ground_state": {"method": "r²SCAN", "program": "our DFT code", "energy_above_hull_meV_per_atom": 28, "magnetic_order": "none"}, "notes_on_the_results": {"notes": ["The remaining notes are on the crystal's structure and ground state.", "Such an estimate is often off by about 10 meV per atom. The estimate rests on a structure that a learned potential relaxed, and DFT didn't.", "Another structure of this formula, one from the Materials Project in space group P2_1/c, lies 22 meV per atom below the crystal.", "The ground state's band edges weren't searched for again with spin–orbit coupling, so its gap with that may be too wide.", "Without spin–orbit coupling, a wide gap in r²SCAN of an oxide of Bi is typically within about 10% of the measured edge of absorption."]}, "run_times": {"this_property": ["Our DFT code, r²SCAN single point with density of states (34 atoms, 75 k-points, 400-point k-mesh for the density of states): 2.4 min on 16 vCPUs (Intel Xeon)."]}}